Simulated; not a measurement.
{"material": "amorphous Al₀.₉Ga₀.₁O₁.₅ on InGaP₂", "family": "amorphous insulators on silicon, germanium and other cubic channels", "design": {"channel": "InGaP2", "host": "Al", "guest": "Ga", "share": 0.1, "nitrogen": 0}, "what": "one periodic stack of amorphous Al₀.₉Ga₀.₁O₁.₅ and InGaP₂(001), with two interfaces", "formula": "Al56Ga30In24O105P40", "method": "A stack is periodic, with two abrupt interfaces on InGaP₂(001), and has no native oxide, interlayer, hydrogen or fixed charge. Both of the channel's faces end in Ga and In. The insulator has just enough extra anions to take the electrons of the faces' cut bonds. The channel is an unstrained, ordered cell of eight atoms, and not a random alloy. The insulator was melted and quenched between the faces by the learned potential PET-MAD, with every mass set to 25 u, under restraints that keep the channel whole, its back bonds free of anions, the anions apart and the film unpolarised. Then r²SCAN relaxed it for up to about eight steps at one k-point, with the channel's inner planes held, and lined up the two sides by the potentials at their atoms. The insulator's edges are medians over 6 cells of the glass alone, which PET-MAD quenched and r²SCAN relaxed. They are from PBE0 with 1/ε∞ of exact exchange, in one snapshot of PET-MAD's zero-point and 300 K vibrations. The channel's edges are HSE06's at r²SCAN's lattice, with the valence edge raised as spin–orbit coupling raises r²SCAN's. The code is our DFT code, but for the channel's lattice and spin–orbit shift and the glass's ε∞, which are VASP's.", "check_against_measurements": {"summary": "This method failed its check, against internal photoemission from one group on 12 channels and photoemission from seven groups on silicon. Between channels, a change in the insulator's conduction edge over the channel's valence edge was 0.68 eV off (root mean square), where 0.5 was allowed and predicting no change gives 0.70. A change of insulator was 0.69 eV off for electrons, against 0.64, and 0.87 for holes, against 0.92. Without silica, both were about twice as far off as predicting no change. Against internal photoemission, the conduction edges of insulators other than silica lay 0.5 eV too low on silicon, on average, and 0.5 eV too high on germanium. Barriers for holes were 0.7 eV too high on average, and Al₂O₃'s and HfO₂'s on silicon 0.9 to 2.3 eV too high. Nine of the alloy channels weren't compared, SiGe among them. The channel's gap, which the barrier for electrons subtracts, is unchecked, as are the density, the permittivity and the bonds.", "properties": {}}, "caveats": ["The potential feels no long-range field, and it sets where the ions near the interface end up, and so the interface's dipole. Melting eight pairs again in r²SCAN moved their mean barriers by up to 0.7 eV, and the standard errors leave that out.", "A stack has a gap if r²SCAN gives it over 0.3 eV at its one k-point. The others are averaged in, and the mean is unsound if they are the majority.", "By our own rule, a cell is partly crystallised if its cations' strongest Bragg peak is over half a perfect crystal's. Glassy ones have 0.15 to 0.4 of it, and some lie between.", "The hybrid's gaps of these glasses can miss those of real films by about 2 eV either way. Silica's is 9.9 eV against a measured 8.9 (Afanas'ev and Stesmans, 2000)."], "this_stack": {"electron_barrier_ev": 1.964, "hole_barrier_ev": 3.094, "r2scan_gap_at_one_k_point_ev": 1.875}, "mean_of_all_stacks": {"electron_barrier_ev": 1.693, "hole_barrier_ev": 3.363, "percent_with_a_gap": 100.0}, "partly_crystallised": false, "strongest_bragg_peak_of_the_cations": 0.186, "mean_atom_of_the_channel_faces": {"bonds_to_insulator_anions": 2.312, "bonds_to_insulator_cations": 0.438, "bonds_along_the_face": 0.0, "share_with_under_four_bonds": 0.0}, "largest_force_left_ev_angstrom": 0.094, "quench_ps": 14.1, "structure_from_learned_potential": {"lattice_angstrom": [[11.355, 0.0, 0.0], [0.0, 11.355, 0.0], [0.0, 0.0, 31.044]], "sites_fractional": [["Ga", 0.9755, 0.9704, 0.46], ["In", 0.2886, 0.2815, 0.4783], ["Ga", 0.9905, 0.4757, 0.4472], ["In", 0.2446, 0.7456, 0.4536], ["Ga", 0.539, 0.0131, 0.4514], ["In", 0.7482, 0.2499, 0.4543], ["Ga", 0.5206, 0.4838, 0.4543], ["In", 0.7378, 0.7123, 0.459], ["P", 0.1302, 0.3535, 0.4155], ["P", 0.3884, 0.1324, 0.4194], ["P", 0.1121, 0.8761, 0.4117], ["P", 0.3885, 0.6145, 0.4136], ["P", 0.6183, 0.3658, 0.4047], ["P", 0.8941, 0.1211, 0.4143], ["P", 0.6148, 0.8544, 0.411], ["P", 0.8878, 0.6208, 0.4073], ["Ga", 0.0059, 0.2431, 0.3674], ["In", 0.255, 0.0071, 0.3686], ["Ga", 0.999, 0.7504, 0.3645], ["In", 0.2471, 0.4935, 0.3672], ["Ga", 0.4949, 0.2451, 0.365], ["In", 0.751, 0.9967, 0.3687], ["Ga", 0.4952, 0.7445, 0.3652], ["In", 0.7505, 0.4994, 0.3633], ["P", 0.1144, 0.125, 0.32], ["P", 0.3856, 0.375, 0.32], ["P", 0.1144, 0.625, 0.32], ["P", 0.3856, 0.875, 0.32], ["P", 0.6144, 0.125, 0.32], ["P", 0.8856, 0.375, 0.32], ["P", 0.6144, 0.625, 0.32], ["P", 0.8856, 0.875, 0.32], ["Ga", 0.0, 0.0, 0.2743], ["In", 0.25, 0.25, 0.2743], ["Ga", 0.0, 0.5, 0.2743], ["In", 0.25, 0.75, 0.2743], ["Ga", 0.5, 0.0, 0.2743], ["In", 0.75, 0.25, 0.2743], ["Ga", 0.5, 0.5, 0.2743], ["In", 0.75, 0.75, 0.2743], ["P", 0.1144, 0.375, 0.2286], ["P", 0.3856, 0.125, 0.2286], ["P", 0.1144, 0.875, 0.2286], ["P", 0.3856, 0.625, 0.2286], ["P", 0.6144, 0.375, 0.2286], ["P", 0.8856, 0.125, 0.2286], ["P", 0.6144, 0.875, 0.2286], ["P", 0.8856, 0.625, 0.2286], ["Ga", 0.0, 0.25, 0.1829], ["In", 0.25, 0.0, 0.1829], ["Ga", 0.0, 0.75, 0.1829], ["In", 0.25, 0.5, 0.1829], ["Ga", 0.5, 0.25, 0.1829], ["In", 0.75, 0.0, 0.1829], ["Ga", 0.5, 0.75, 0.1829], ["In", 0.75, 0.5, 0.1829], ["P", 0.1144, 0.125, 0.1372], ["P", 0.3856, 0.375, 0.1372], ["P", 0.1144, 0.625, 0.1372], ["P", 0.3856, 0.875, 0.1372], ["P", 0.6144, 0.125, 0.1372], ["P", 0.8856, 0.375, 0.1372], ["P", 0.6144, 0.625, 0.1372], ["P", 0.8856, 0.875, 0.1372], ["Ga", 0.0049, 0.9999, 0.0939], ["In", 0.2556, 0.2522, 0.0869], ["Ga", 0.0061, 0.5016, 0.0918], ["In", 0.2567, 0.7467, 0.0903], ["Ga", 0.4962, 0.0051, 0.0911], ["In", 0.7497, 0.249, 0.0947], ["Ga", 0.4973, 0.5011, 0.0891], ["In", 0.7483, 0.7502, 0.0926], ["P", 0.1251, 0.3938, 0.0404], ["P", 0.3968, 0.1279, 0.0385], ["P", 0.1364, 0.8959, 0.0504], ["P", 0.3903, 0.6292, 0.0386], ["P", 0.6217, 0.3711, 0.047], ["P", 0.891, 0.1304, 0.0521], ["P", 0.614, 0.8807, 0.0492], ["P", 0.8964, 0.6369, 0.0484], ["Ga", 0.0059, 0.2511, 0.0061], ["In", 0.2556, 0.0155, 0.9886], ["Ga", 0.0071, 0.7854, 0.0101], ["In", 0.2238, 0.5527, 0.9879], ["Ga", 0.5406, 0.2334, 0.9954], ["In", 0.763, 0.9955, 0.0094], ["Ga", 0.5073, 0.7736, 0.9971], ["In", 0.7884, 0.4757, 0.0129], ["Al", 0.6413, 0.0959, 0.5269], ["Al", 0.818, 0.2563, 0.7871], ["Al", 0.5387, 0.876, 0.6776], ["O", 0.817, 0.0572, 0.6943], ["O", 0.7346, 0.295, 0.902], ["Ga", 0.7123, 0.1312, 0.9154], ["Al", 0.5287, 0.9075, 0.7612], ["O", 0.0488, 0.0017, 0.7306], ["O", 0.0249, 0.0032, 0.5186], ["O", 0.9975, 0.7901, 0.8849], ["O", 0.7548, 0.5094, 0.9493], ["O", 0.4888, 0.5363, 0.791], ["O", 0.8462, 0.4158, 0.7979], ["Al", 0.7638, 0.0166, 0.6419], ["Al", 0.7646, 0.7015, 0.8326], ["O", 0.2076, 0.594, 0.6973], ["Al", 0.0876, 0.299, 0.7668], ["Al", 0.1427, 0.5401, 0.7494], ["Ga", 0.4638, 0.4739, 0.7344], ["Al", 0.3039, 0.7358, 0.5479], ["Al", 0.1123, 0.08, 0.6329], ["O", 0.6182, 0.8123, 0.727], ["O", 0.3962, 0.5944, 0.6334], ["Al", 0.6083, 0.2909, 0.8668], ["O", 0.5678, 0.2384, 0.6751], ["O", 0.088, 0.567, 0.4852], ["Al", 0.3268, 0.1512, 0.5867], ["O", 0.3729, 0.7947, 0.5], ["O", 0.3279, 0.0455, 0.9133], ["O", 0.9894, 0.5914, 0.7412], ["Al", 0.0786, 0.286, 0.569], ["O", 0.6462, 0.6021, 0.6058], ["O", 0.9469, 0.8036, 0.5571], ["Al", 0.9769, 0.838, 0.8311], ["Al", 0.3562, 0.8911, 0.9178], ["O", 0.0107, 0.0008, 0.8356], ["Ga", 0.2863, 0.978, 0.7142], ["O", 0.2964, 0.5753, 0.5498], ["O", 0.9264, 0.1048, 0.9217], ["Al", 0.9583, 0.3856, 0.838], ["O", 0.4424, 0.9411, 0.7149], ["O", 0.0592, 0.5812, 0.565], ["O", 0.6082, 0.7699, 0.6468], ["O", 0.3836, 0.6415, 0.8495], ["Al", 0.2993, 0.1315, 0.7803], ["Al", 0.0103, 0.0161, 0.9555], ["Al", 0.744, 0.9794, 0.8191], ["O", 0.0932, 0.1269, 0.9835], ["O", 0.7794, 0.0069, 0.5435], ["Al", 0.3198, 0.6983, 0.6889], ["O", 0.0227, 0.9744, 0.6005], ["O", 0.9445, 0.2156, 0.5513], ["O", 0.4718, 0.3057, 0.75], ["O", 0.3941, 0.8715, 0.972], ["O", 0.6637, 0.1222, 0.9717], ["Al", 0.8404, 0.2922, 0.5932], ["O", 0.9155, 0.2364, 0.8385], ["Al", 0.1169, 0.775, 0.9216], ["Al", 0.961, 0.1194, 0.7101], ["Al", 0.986, 0.5259, 0.6099], ["O", 0.6495, 0.5486, 0.4839], ["Al", 0.5161, 0.556, 0.8479], ["O", 0.159, 0.3561, 0.5272], ["O", 0.9151, 0.909, 0.9822], ["O", 0.2274, 0.8193, 0.7122], ["Al", 0.6505, 0.4517, 0.5968], ["O", 0.9318, 0.4576, 0.8873], ["Ga", 0.2052, 0.4449, 0.6724], ["O", 0.3177, 0.5197, 0.9277], ["O", 0.3223, 0.1473, 0.724], ["Al", 0.514, 0.8369, 0.5251], ["O", 0.8222, 0.1327, 0.6095], ["Al", 0.9474, 0.6306, 0.687], ["O", 0.8966, 0.3442, 0.9756], ["Al", 0.0997, 0.0099, 0.787], ["O", 0.0019, 0.782, 0.6802], ["Al", 0.9238, 0.101, 0.8656], ["Al", 0.5049, 0.3008, 0.5373], ["O", 0.4973, 0.3976, 0.8666], ["O", 0.8644, 0.3985, 0.4756], ["O", 0.115, 0.6114, 0.8926], ["O", 0.5246, 0.9878, 0.5129], ["O", 0.7978, 0.6615, 0.889], ["O", 0.058, 0.8405, 0.7828], ["Al", 0.5375, 0.203, 0.7837], ["O", 0.097, 0.6925, 0.9718], ["O", 0.6098, 0.6925, 0.8435], ["O", 0.1377, 0.7675, 0.5139], ["O", 0.5013, 0.4131, 0.5806], ["O", 0.893, 0.6551, 0.6202], ["Al", 0.1634, 0.5086, 0.5318], ["O", 0.8563, 0.6246, 0.5123], ["O", 0.0267, 0.516, 0.6625], ["O", 0.3875, 0.1925, 0.6376], ["Al", 0.0791, 0.8422, 0.7261], ["O", 0.9749, 0.3758, 0.5985], ["O", 0.0302, 0.167, 0.6647], ["Ga", 0.6744, 0.3559, 0.6911], ["O", 0.7374, 0.3696, 0.6354], ["Ga", 0.9545, 0.8198, 0.6224], ["Al", 0.5362, 0.1414, 0.6302], ["Al", 0.9598, 0.624, 0.881], ["Al", 0.836, 0.3938, 0.9261], ["O", 0.5518, 0.5655, 0.9077], ["O", 0.9547, 0.2306, 0.7503], ["O", 0.3671, 0.4026, 0.6896], ["O", 0.2534, 0.9839, 0.7765], ["O", 0.6183, 0.5013, 0.7115], ["O", 0.8022, 0.8677, 0.6284], ["O", 0.4655, 0.9097, 0.8777], ["Al", 0.7449, 0.7025, 0.6367], ["O", 0.607, 0.009, 0.6509], ["Al", 0.31, 0.9068, 0.6195], ["O", 0.8219, 0.8462, 0.8229], ["Al", 0.5067, 0.69, 0.6168], ["Al", 0.412, 0.2529, 0.6946], ["O", 0.7351, 0.2643, 0.7348], ["O", 0.4337, 0.8032, 0.7904], ["Al", 0.3586, 0.4854, 0.5966], ["O", 0.7595, 0.4105, 0.5585], ["Al", 0.3769, 0.6552, 0.7849], ["O", 0.7884, 0.6546, 0.6903], ["Al", 0.7794, 0.4898, 0.5096], ["O", 0.0763, 0.4147, 0.8046], ["O", 0.1508, 0.3902, 0.7274], ["O", 0.3673, 0.2235, 0.5389], ["Al", 0.7164, 0.1087, 0.733], ["Al", 0.5144, 0.8128, 0.8382], ["O", 0.4352, 0.3935, 0.4927], ["O", 0.4538, 0.7605, 0.5703], ["O", 0.4829, 0.3318, 0.9557], ["O", 0.5791, 0.1662, 0.5769], ["O", 0.6818, 0.0764, 0.4681], ["O", 0.2317, 0.6112, 0.7848], ["O", 0.6343, 0.2545, 0.5099], ["O", 0.1295, 0.9227, 0.944], ["Al", 0.6687, 0.6565, 0.7283], ["O", 0.2665, 0.7717, 0.9047], ["O", 0.4182, 0.1386, 0.8185], ["Al", 0.0889, 0.8864, 0.55], ["O", 0.1685, 0.1676, 0.5898], ["O", 0.7729, 0.0488, 0.8686], ["O", 0.3952, 0.8094, 0.6518], ["O", 0.2228, 0.9923, 0.6559], ["O", 0.5605, 0.1534, 0.8883], ["O", 0.6569, 0.2576, 0.8147], ["O", 0.1545, 0.1749, 0.7915], ["O", 0.5781, 0.0752, 0.7532], ["O", 0.3794, 0.0078, 0.5879], ["O", 0.8719, 0.8511, 0.477], ["Al", 0.4582, 0.4467, 0.9218], ["Al", 0.8059, 0.8592, 0.5283], ["Al", 0.8831, 0.5585, 0.7803], ["O", 0.9268, 0.6433, 0.8252], ["Al", 0.4374, 0.0705, 0.8734], ["Al", 0.9162, 0.0689, 0.5624], ["O", 0.6663, 0.7931, 0.5209], ["O", 0.4247, 0.6434, 0.7261], ["O", 0.2283, 0.4149, 0.6139], ["O", 0.2142, 0.8304, 0.5833], ["Al", 0.0018, 0.6722, 0.5219], ["O", 0.6041, 0.9233, 0.8122], ["Al", 0.2677, 0.6221, 0.886], ["O", 0.6325, 0.7352, 0.964], ["O", 0.7484, 0.6371, 0.7771], ["O", 0.7972, 0.0843, 0.7818], ["Al", 0.6814, 0.6331, 0.9267]]}, "structure_after_r2scan": {"lattice_angstrom": [[11.355, 0.0, 0.0], [0.0, 11.355, 0.0], [0.0, 0.0, 31.044]], "sites_fractional": [["Ga", 0.9613, 0.9685, 0.4602], ["In", 0.2723, 0.2801, 0.4774], ["Ga", 0.9782, 0.4744, 0.4479], ["In", 0.2307, 0.7393, 0.4533], ["Ga", 0.5283, 0.0103, 0.4511], ["In", 0.7362, 0.2459, 0.4557], ["Ga", 0.507, 0.479, 0.4543], ["In", 0.7259, 0.7086, 0.4574], ["P", 0.1208, 0.3531, 0.4159], ["P", 0.3807, 0.1313, 0.419], ["P", 0.1027, 0.8745, 0.4121], ["P", 0.3807, 0.6133, 0.4137], ["P", 0.6104, 0.3629, 0.4051], ["P", 0.8864, 0.1215, 0.4147], ["P", 0.6071, 0.8532, 0.4105], ["P", 0.8808, 0.6199, 0.4068], ["Ga", 0.001, 0.2404, 0.3673], ["In", 0.2505, 0.003, 0.3691], ["Ga", 0.9956, 0.7475, 0.3644], ["In", 0.2432, 0.49, 0.3673], ["Ga", 0.4904, 0.2414, 0.3649], ["In", 0.7469, 0.9941, 0.3689], ["Ga", 0.4904, 0.7411, 0.3649], ["In", 0.7452, 0.4944, 0.3636], ["P", 0.1144, 0.125, 0.32], ["P", 0.3856, 0.375, 0.32], ["P", 0.1144, 0.625, 0.32], ["P", 0.3856, 0.875, 0.32], ["P", 0.6144, 0.125, 0.32], ["P", 0.8856, 0.375, 0.32], ["P", 0.6144, 0.625, 0.32], ["P", 0.8856, 0.875, 0.32], ["Ga", 0.0, 0.0, 0.2743], ["In", 0.25, 0.25, 0.2743], ["Ga", 0.0, 0.5, 0.2743], ["In", 0.25, 0.75, 0.2743], ["Ga", 0.5, 0.0, 0.2743], ["In", 0.75, 0.25, 0.2743], ["Ga", 0.5, 0.5, 0.2743], ["In", 0.75, 0.75, 0.2743], ["P", 0.1144, 0.375, 0.2286], ["P", 0.3856, 0.125, 0.2286], ["P", 0.1144, 0.875, 0.2286], ["P", 0.3856, 0.625, 0.2286], ["P", 0.6144, 0.375, 0.2286], ["P", 0.8856, 0.125, 0.2286], ["P", 0.6144, 0.875, 0.2286], ["P", 0.8856, 0.625, 0.2286], ["Ga", 0.0, 0.25, 0.1829], ["In", 0.25, 0.0, 0.1829], ["Ga", 0.0, 0.75, 0.1829], ["In", 0.25, 0.5, 0.1829], ["Ga", 0.5, 0.25, 0.1829], ["In", 0.75, 0.0, 0.1829], ["Ga", 0.5, 0.75, 0.1829], ["In", 0.75, 0.5, 0.1829], ["P", 0.1144, 0.125, 0.1372], ["P", 0.3856, 0.375, 0.1372], ["P", 0.1144, 0.625, 0.1372], ["P", 0.3856, 0.875, 0.1372], ["P", 0.6144, 0.125, 0.1372], ["P", 0.8856, 0.375, 0.1372], ["P", 0.6144, 0.625, 0.1372], ["P", 0.8856, 0.875, 0.1372], ["Ga", 0.0036, 0.0014, 0.0931], ["In", 0.2497, 0.2575, 0.0876], ["Ga", 0.0029, 0.5031, 0.0917], ["In", 0.2529, 0.7507, 0.0896], ["Ga", 0.4974, 0.0052, 0.0913], ["In", 0.7472, 0.2514, 0.0941], ["Ga", 0.4946, 0.5041, 0.0886], ["In", 0.7429, 0.7544, 0.092], ["P", 0.1163, 0.3926, 0.0391], ["P", 0.3981, 0.137, 0.0418], ["P", 0.1356, 0.9018, 0.0483], ["P", 0.3835, 0.6323, 0.0371], ["P", 0.621, 0.3767, 0.0464], ["P", 0.8875, 0.1309, 0.0508], ["P", 0.6088, 0.8822, 0.0461], ["P", 0.8935, 0.641, 0.0485], ["Ga", 0.9977, 0.2497, 0.0027], ["In", 0.2596, 0.0362, 0.9906], ["Ga", 0.0034, 0.7886, 0.0098], ["In", 0.2127, 0.5545, 0.9886], ["Ga", 0.5354, 0.2408, 0.9966], ["In", 0.7623, 0.9969, 0.0066], ["Ga", 0.4884, 0.784, 0.9936], ["In", 0.7884, 0.4799, 0.0116], ["Al", 0.6231, 0.0928, 0.5272], ["Al", 0.7878, 0.2554, 0.7857], ["Al", 0.5138, 0.8723, 0.6795], ["O", 0.786, 0.0554, 0.6938], ["O", 0.7087, 0.2964, 0.9014], ["Ga", 0.6818, 0.1327, 0.9143], ["Al", 0.5008, 0.9077, 0.763], ["O", 0.0191, 0.0014, 0.7291], ["O", 0.006, 0.0035, 0.5187], ["O", 0.9752, 0.7869, 0.8831], ["O", 0.739, 0.5119, 0.9491], ["O", 0.4674, 0.5368, 0.7903], ["O", 0.8171, 0.4164, 0.7964], ["Al", 0.7339, 0.0148, 0.6413], ["Al", 0.7338, 0.7034, 0.8314], ["O", 0.1804, 0.596, 0.6962], ["Al", 0.0581, 0.2983, 0.7638], ["Al", 0.1143, 0.5373, 0.7487], ["Ga", 0.4389, 0.4751, 0.7341], ["Al", 0.2841, 0.7392, 0.547], ["Al", 0.0848, 0.0783, 0.6328], ["O", 0.5937, 0.8145, 0.7291], ["O", 0.375, 0.5922, 0.6324], ["Al", 0.5822, 0.2917, 0.8661], ["O", 0.5395, 0.2252, 0.6746], ["O", 0.0742, 0.5667, 0.4857], ["Al", 0.2972, 0.1617, 0.5879], ["O", 0.3576, 0.7909, 0.4991], ["O", 0.3054, 0.0622, 0.9182], ["O", 0.9616, 0.5905, 0.7401], ["Al", 0.0494, 0.2834, 0.5668], ["O", 0.622, 0.6038, 0.604], ["O", 0.9286, 0.8022, 0.5569], ["Al", 0.9479, 0.8344, 0.8293], ["Al", 0.3014, 0.8993, 0.919], ["O", 0.983, 0.9983, 0.8334], ["Ga", 0.2599, 0.9787, 0.7145], ["O", 0.2771, 0.5777, 0.5495], ["O", 0.9289, 0.1047, 0.9189], ["Al", 0.9307, 0.3841, 0.8354], ["O", 0.4147, 0.9368, 0.7159], ["O", 0.0386, 0.5808, 0.5656], ["O", 0.5817, 0.7606, 0.6509], ["O", 0.3562, 0.6328, 0.8484], ["Al", 0.2695, 0.1332, 0.7799], ["Al", 0.0141, 0.015, 0.9512], ["Al", 0.7149, 0.9818, 0.8203], ["O", 0.0913, 0.1264, 0.981], ["O", 0.7588, 0.0012, 0.5438], ["Al", 0.2917, 0.7021, 0.6904], ["O", 0.997, 0.9727, 0.6006], ["O", 0.9159, 0.2129, 0.5498], ["O", 0.4468, 0.3061, 0.7492], ["O", 0.3694, 0.8795, 0.9709], ["O", 0.6524, 0.1246, 0.9717], ["Al", 0.8123, 0.2901, 0.5927], ["O", 0.8881, 0.2355, 0.8364], ["Al", 0.0959, 0.7648, 0.9189], ["Al", 0.9294, 0.1183, 0.7088], ["Al", 0.9602, 0.5235, 0.6089], ["O", 0.6362, 0.5467, 0.4822], ["Al", 0.4917, 0.5552, 0.8474], ["O", 0.1349, 0.3547, 0.5271], ["O", 0.9176, 0.9111, 0.9797], ["O", 0.1985, 0.8214, 0.7117], ["Al", 0.6265, 0.4527, 0.5957], ["O", 0.9059, 0.457, 0.8844], ["Ga", 0.1826, 0.4475, 0.6711], ["O", 0.296, 0.5128, 0.9275], ["O", 0.2966, 0.1473, 0.7235], ["Al", 0.4975, 0.8331, 0.524], ["O", 0.796, 0.1303, 0.609], ["Al", 0.9208, 0.6284, 0.6859], ["O", 0.8865, 0.3448, 0.9727], ["Al", 0.0703, 0.0083, 0.7854], ["O", 0.9751, 0.7804, 0.6787], ["Al", 0.9033, 0.1017, 0.8646], ["Al", 0.4863, 0.2933, 0.5381], ["O", 0.4697, 0.3957, 0.8658], ["O", 0.8509, 0.3976, 0.4757], ["O", 0.0896, 0.6064, 0.8911], ["O", 0.5065, 0.985, 0.5126], ["O", 0.7724, 0.6589, 0.8865], ["O", 0.0283, 0.8386, 0.781], ["Al", 0.5081, 0.2034, 0.7838], ["O", 0.0843, 0.6916, 0.9711], ["O", 0.5795, 0.6975, 0.8443], ["O", 0.1213, 0.7672, 0.5148], ["O", 0.4789, 0.4115, 0.5794], ["O", 0.8663, 0.6526, 0.6193], ["Al", 0.1444, 0.5067, 0.5335], ["O", 0.8416, 0.6234, 0.5113], ["O", 0.0003, 0.5142, 0.6615], ["O", 0.356, 0.21, 0.637], ["Al", 0.0495, 0.8419, 0.7247], ["O", 0.9484, 0.3733, 0.5973], ["O", 0.0, 0.1647, 0.6636], ["Ga", 0.6413, 0.3494, 0.6894], ["O", 0.709, 0.3669, 0.6344], ["Ga", 0.9266, 0.8176, 0.6212], ["Al", 0.4954, 0.1275, 0.6276], ["Al", 0.9339, 0.6222, 0.8783], ["Al", 0.8148, 0.3935, 0.9247], ["O", 0.5329, 0.5598, 0.9068], ["O", 0.9243, 0.2303, 0.7485], ["O", 0.3417, 0.4054, 0.6899], ["O", 0.2246, 0.9849, 0.7763], ["O", 0.5916, 0.4995, 0.7096], ["O", 0.7736, 0.8652, 0.6274], ["O", 0.4124, 0.9143, 0.8763], ["Al", 0.7189, 0.7003, 0.6365], ["O", 0.578, 0.0014, 0.6502], ["Al", 0.2934, 0.9128, 0.6204], ["O", 0.7922, 0.8478, 0.8226], ["Al", 0.4824, 0.69, 0.617], ["Al", 0.3857, 0.2547, 0.6941], ["O", 0.7048, 0.2622, 0.7339], ["O", 0.4059, 0.8022, 0.7913], ["Al", 0.3383, 0.4849, 0.5956], ["O", 0.7366, 0.4111, 0.5578], ["Al", 0.3517, 0.6533, 0.7851], ["O", 0.7629, 0.6529, 0.69], ["Al", 0.7636, 0.4891, 0.5092], ["O", 0.0473, 0.4151, 0.8014], ["O", 0.1234, 0.3894, 0.725], ["O", 0.3438, 0.2207, 0.5385], ["Al", 0.6839, 0.1071, 0.7322], ["Al", 0.4799, 0.8167, 0.8404], ["O", 0.4201, 0.3878, 0.492], ["O", 0.434, 0.7669, 0.5709], ["O", 0.4693, 0.3315, 0.9561], ["O", 0.5557, 0.1661, 0.5765], ["O", 0.6702, 0.0724, 0.4687], ["O", 0.2074, 0.6065, 0.7831], ["O", 0.6162, 0.2498, 0.5098], ["O", 0.1299, 0.918, 0.9366], ["Al", 0.6408, 0.6568, 0.7272], ["O", 0.2472, 0.7585, 0.9051], ["O", 0.3867, 0.1433, 0.8189], ["Al", 0.0695, 0.8879, 0.5498], ["O", 0.1397, 0.165, 0.5888], ["O", 0.7521, 0.0499, 0.87], ["O", 0.3695, 0.8082, 0.6521], ["O", 0.1987, 0.9947, 0.6553], ["O", 0.5343, 0.1525, 0.8871], ["O", 0.6292, 0.2576, 0.8142], ["O", 0.1236, 0.1752, 0.7895], ["O", 0.5473, 0.0737, 0.7543], ["O", 0.3745, 0.0249, 0.5972], ["O", 0.8573, 0.8492, 0.4767], ["Al", 0.4375, 0.4433, 0.9215], ["Al", 0.7874, 0.8553, 0.5273], ["Al", 0.8539, 0.5596, 0.7788], ["O", 0.9007, 0.6468, 0.8228], ["Al", 0.4055, 0.0743, 0.8745], ["Al", 0.8921, 0.0665, 0.5629], ["O", 0.6485, 0.7892, 0.5194], ["O", 0.3988, 0.6451, 0.7261], ["O", 0.2054, 0.418, 0.6123], ["O", 0.2024, 0.8465, 0.5807], ["Al", 0.9861, 0.6719, 0.5218], ["O", 0.5724, 0.9279, 0.8155], ["Al", 0.2441, 0.6128, 0.8858], ["O", 0.6097, 0.7423, 0.9591], ["O", 0.7183, 0.6369, 0.7768], ["O", 0.7653, 0.0838, 0.7814], ["Al", 0.6599, 0.6321, 0.9254]]}, "definitions": "The barrier for holes is the channel's valence edge less the insulator's, and that for electrons is the insulator's conduction edge less the channel's. By our own rule, the glass's valence edge passes over one filled level for every 20 anions, which in oxides usually puts it 0.2 to 0.7 eV under the highest, and with nitrogen can put it further. Its conduction edge passes over up to as many empty levels that are spread over fewer than ten atoms.", "run_times": ["r²SCAN and HSE06 on the channel's crystal in our DFT code (8 atoms): 85 s on 16 vCPUs (Intel Xeon).", "melt, quench and vibrations of the glass with PET-MAD, 6 runs (125 atoms): 2,882 to 3,469 s each on 4 vCPUs (AMD EPYC).", "r²SCAN relaxation of the glass in our DFT code, 6 runs (125 atoms): 82 to 259 s each on 16 vCPUs (AMD EPYC).", "levels of the glass in our DFT code, once with HSE06 and twice with dielectric-dependent PBE0, 6 runs (125 atoms): 186 to 327 s each on 16 vCPUs (AMD EPYC).", "melt and quench of the insulator on the channel with PET-MAD, 10 runs (255 atoms): 590 to 1,757 s each on 16 vCPUs (AMD EPYC, Intel Xeon).", "r²SCAN relaxation of the stack in our DFT code, 10 runs (255 atoms): 200 to 694 s each on 16 vCPUs (AMD EPYC, Intel Xeon)."]}